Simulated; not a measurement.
{"formula": "AgInSeS", "space_group": "Cc", "property": "point defect", "of": {"defect": "Se on S's site"}, "method": {"name": "DD-RSH-CAM supercell at one k-point, with the atoms held where r²SCAN+rVV10 left them after a search in PBEsol, and corrected for its size", "program": "VASP 6.6.1, with our DFT code for the band gap and the permittivities, and pydefect 0.10.1 for the correction", "known_error": "This sort of defect wasn't checked systematically, but donors' levels deeper than 0.1 eV were 0.4 eV from measured ones on average, and anion vacancies' 0.2 eV."}, "notes": ["Charges from +2 to −2 were calculated, in a supercell of 48 atoms whose images lie 11.1 Å apart. There, at one mean-value k-point, away from Γ, VASP relaxed 13 defect structures with PBEsol, and then, with r²SCAN+rVV10, the best at each charge that the defect held. A relaxation stops, often at its first step in the second functional, once it is predicted to gain under 4 meV more in the first or 8 meV in the second, and that gain is counted. One that runs out of steps may have up to 50 meV left. The size correction (after Kumagai and Oba) uses a static permittivity of 10.2 to 11.0 by axis.", "An electron that might trap itself beside it wasn't sought. Only the nearest neighbours are listed, so longer bonds may be left out.", "The remaining notes are on the crystal's structure and ground state.", "r²SCAN+rVV10 puts Cu's and Ag's filled d levels too high, so such a compound's gap is typically 0.6 to 1.1 eV too narrow, and can close."], "structure": {"cell": {"a": 8.453, "b": 8.481, "c": 7.111, "beta": 126.01}, "sites": [["Ag", "4a", 0, 0.1519, 0], ["In", "4a", 0.0113, 0.3753, 0.504], ["Se", "4a", 0.1328, 0.1187, 0.746], ["S", "4a", 0.1329, 0.3884, 0.2602]], "relaxed_in": "r²SCAN+rVV10", "starting_structure": "a calculated one from the Open Quantum Materials Database"}, "values": {"host_band_gap_eV": 1.63, "stable_charges": [0], "transition_levels": []}, "ground_state": {"method": "r²SCAN+rVV10", "program": "our DFT code", "energy_above_hull_meV_per_atom": 5, "magnetic_order": "none"}, "notes_on_the_results": {"notes": ["VASP then ran DD-RSH-CAM on one of the defect's structures and on the perfect cell, with the atoms held. Those are the states that were stable in r²SCAN or might become so, and the hybrid hasn't tested any other charge. The valence-band top is the perfect cell's highest level, moved by r²SCAN's step from its k-point to the true top, and the gap of 1.6 eV is DD-RSH-CAM's by our DFT code. DD-RSH-CAM's share of exact exchange falls from 100% at short range to 14% at long range, which is the inverse of the crystal's electronic permittivity, and is half way between at 0.4 Å.", "The defect is neutral at every Fermi level, with no level found in the gap. No positive state was found to be stable in the gap. No negative state was found to be stable in the gap.", "Counting from the valence-band top, the study from r²SCAN+rVV10's energies, in HSE06's gap of 1.2 eV, has no level in the gap.", "At a charge of 0, it has 2 In at 2.58 Å and 2 Ag at 2.61 to 2.65 Å, where S had 2 In at 2.49 Å and 2 Ag at 2.50 to 2.54 Å."]}, "run_times": {"this_property": ["Our DFT code, r²SCAN DFPT permittivity and Born charges with their ground state (8 atoms, 200 k-points, further k-points of its own for the field's response): 95 s on 16 vCPUs (AMD EPYC).", "Our DFT code, RPA@r²SCAN dielectric matrix at one q-point with its ground state (8 atoms, 4 k-points, 860 empty bands, 150 eV screening cutoff): 26 s on 16 vCPUs (AMD EPYC).", "Our DFT code, DD-RSH-CAM single point (8 atoms, 75 k-points): 84 s on 16 vCPUs (AMD EPYC).", "Our DFT code, DD-RSH-CAM's screened stand-in single point with band energies (8 atoms, 75 k-points, bands at 1 k-point): 1.9 min on 16 vCPUs (AMD EPYC).", "Our DFT code, r²SCAN single point, 2 runs (8 atoms): 11 s (48 k-points) and 23 s (200 k-points) on 4 vCPUs (AMD EPYC).", "Our DFT code, r²SCAN single point with band energies (8 atoms, 120 k-points, bands at 172 k-points): 20 s on 16 vCPUs (AMD EPYC).", "Our DFT code, r²SCAN single point with band energies, 2 runs (8 atoms): 12 s (100 k-points, bands at 4 k-points) and 19 s (120 k-points, bands at 5 k-points) on 4 vCPUs (AMD EPYC).", "Our DFT code, HSE06 single point with band energies (8 atoms, 75 k-points, bands at 1 k-point): 78 s on 16 vCPUs (AMD EPYC).", "Our DFT code, r²SCAN DFPT Γ-point phonons, permittivity and Born charges with their ground state (8 atoms, 200 k-points, further k-points of its own for the field's response): 2.6 min on 16 vCPUs (AMD EPYC).", "pydefect, finite-size charge corrections, 12 runs: 2 to 3 s each on 4 vCPUs, summing to 31 s.", "Its runs, timed or not, include those on the perfect crystal, and the semilocal search for the defect's structures."]}}